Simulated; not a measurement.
{"formula": "CaSn3O(PO4)3", "space_group": "P2_1/m", "property": "Bader charges", "method": {"name": "r²SCAN, with Bader's analysis of the density", "program": "our DFT code", "known_error": "In our tests on over 100 crystals, our DFT code's and VASP's mean charges of an element differed by 0.01 e in the median, and by about 0.3 e at most, in perchlorates, where our DFT code's match a calculation with all the electrons."}, "notes": ["Sites are numbered by element in the order of the structure's list, and are given only where an element's atoms differ by 0.05 e or more.", "A Bader charge is not an oxidation state: in a salt it's usually smaller, and in an alloy it also counts how the atoms share the space.", "Our own script averages the atoms' charges, and gives any maximum of the density on a bond between two like atoms of a non-metal or metalloid to those atoms.", "Electrons between the atoms, as in an electride, count as an atom's unless the density has a maximum there.", "The values leave out spin–orbit coupling."], "values": {"mean_charges_e": {"Ca": 1.71, "Sn": 2.08, "P": 3.86, "O": -1.5}, "charges_of_unlike_sites_e": {"Sn1": 2.19, "Sn2": 2.5, "Sn3": 1.56, "O1": -1.53, "O2": -1.24, "O3": -1.47, "O4": -1.57, "O5": -1.49, "O6": -1.53, "O7": -1.5, "O8": -1.52, "O9": -1.55, "O10": -1.53}, "mean_basin_volumes_Å3": {"Ca": 13.4, "Sn": 16.0, "P": 2.9, "O": 16.2}}, "structure": {"cell": {"a": 7.671, "b": 6.722, "c": 11.029, "beta": 99.31}, "sites": [["Ca", "2e", 0.3449, 0.25, 0.7932], ["Sn", "2a", 0, 0, 0], ["Sn", "2e", 0.328, 0.25, 0.2441], ["Sn", "2e", 0.7415, 0.25, 0.4586], ["P", "2e", 0.1885, 0.25, 0.5169], ["P", "2e", 0.6629, 0.25, 0.0908], ["P", "2e", 0.7629, 0.25, 0.7558], ["O", "2e", 0.0086, 0.25, 0.4357], ["O", "2e", 0.1354, 0.25, 0.0967], ["O", "2e", 0.3242, 0.25, 0.423], ["O", "2e", 0.5244, 0.25, 0.9787], ["O", "2e", 0.5771, 0.25, 0.2114], ["O", "2e", 0.8726, 0.25, 0.655], ["O", "2e", 0.8997, 0.25, 0.8805], ["O", "4f", 0.2194, 0.5587, 0.8969], ["O", "4f", 0.2292, 0.0723, 0.604], ["O", "4f", 0.3592, 0.5673, 0.2431]], "relaxed_in": "r²SCAN", "starting_structure": "a calculated one from the Materials Project"}, "ground_state": {"method": "r²SCAN", "program": "our DFT code", "energy_above_hull_meV_per_atom": 132, "magnetic_order": "none"}, "notes_on_the_results": {"notes": ["The remaining notes are on the crystal's structure and ground state.", "The ground state's Fermi level lies about 2.2 eV above a gap of about 0.5 eV, with 6 electrons between them for every 40 atoms, and about 0.5 eV below a gap of about 0.4 eV, with 2 holes between them for every 40 atoms."]}, "run_times": {"this_property": ["Our DFT code, r²SCAN single point with Bader charges (40 atoms, 168 k-points): 40 s on 16 vCPUs (AMD EPYC)."]}}